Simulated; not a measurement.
{"formula": "Bi3FeMo2O12", "space_group": "C2/c", "property": "relaxed structure and formation energy", "method": {"name": "r²SCAN+U (U = 2.5 eV on Fe and 2.7 eV on Mo)", "program": "dft", "known_error": "On oxides and halides with a U in our tests, it missed measured formation enthalpies by 0.03 eV per atom and volumes by 1% on average. Its competing phases and elements may have used one too. Put on one zero, their energies agreed within 0.13 meV per atom in nine of ten, but about one magnetic run in fifty ended in another state."}, "notes": ["A learned potential took the relaxation's first steps, and DFT finished it. No distortion of lower symmetry was looked for, except any that an order of spins or orbitals brings, so the crystal may be unstable against one.", "The values with spin–orbit coupling rest on a further run, with no atom moved and the spins started along c. All the others leave it out. In our tests on four compounds of Pb, formation energies lay 0.12 eV per atom below measured enthalpies on average without the coupling, and 0.03 below with it.", "The hull is built from a list of measured and predicted phases of these elements, in the same method. Most of those were relaxed by a learned potential and then loosely by DFT, which in a few left the potential's cell as it was.", "The energies of the metals with a U, and of O₂, F₂ and Cl₂, each have a shift that is fitted to measured formation enthalpies.", "A label such as Bi1 counts that element's sites, in the structure's order.", "The formation energy is relative to rhombohedral Bi, Fe's fitted energy, Mo's fitted energy and O₂'s fitted energy.", "Our list of phases has no other structure of this formula, so none was compared.", "In our tests on oxides, the gap in r²SCAN with a U missed measured ones by 0.5 eV on average, and was about as often too wide as too narrow.", "With spin–orbit coupling a gap in r²SCAN+U is usually too narrow, so it needn't be nearer the real one than the gap without.", "r²SCAN+U can choose the wrong magnetic order, or give one to a crystal that really has none."], "caution": "Some of these results are doubtful; see the notes after them.", "values": {"formation_energy_eV_per_atom": -1.743, "energy_above_hull_meV_per_atom": 0, "band_gap_eV": 2.74, "density_g_per_cm3": 7.11, "volume_Å3_per_atom": 13.83, "magnetic_order": "antiferromagnetic", "kind_of_order_is_decided_in_this_method": true, "net_moment_μB_per_formula_unit": 0.0, "formation_energy_with_spin_orbit_eV_per_atom": -1.658, "band_gap_with_spin_orbit_eV": 2.61, "dimensions_of_bonding": 3, "is_polar": false, "nearest_neighbours_Å": {"Mo–O": 1.76, "Fe–O": 1.91, "Bi–O": 2.2}, "neighbours": {"Bi1": "8 O (4 at 2.20 to 2.35 and 4 at 2.71 to 2.87 Å)", "Bi2": "8 O at 2.23 to 2.82 Å", "Fe": "4 O at 1.91 Å [FeO₄ tetrahedron, angles 102 to 123°]", "Mo": "4 O (2 at 1.76, 1 at 1.78 and 1 at 1.82 Å) [MoO₄ tetrahedron, angles 106 to 114°]", "O1 and O2": "1 Fe at 1.91 Å and 2 Bi at 2.20 to 2.28 Å", "O3, O5 and O6": "1 Mo at 1.76 to 1.78 Å and 2 Bi at 2.56 to 2.87 Å", "O4": "1 Mo at 1.82 Å and 2 Bi at 2.35 and 2.54 Å"}, "shortest_distances_of_other_pairs_Å": {"Bi–Fe": 3.56, "Bi–Bi": 3.66, "Bi–Mo": 3.76, "Fe–Fe": 3.84, "Mo–Mo": 3.89}, "lowest_mixture_of_other_formulas": [{"formula": "Bi2MoO6", "space_group": "Pca2_1", "share_of_atoms": 0.5, "formation_energy_eV_per_atom": -1.717, "structure_is_from": "the Materials Project"}, {"formula": "Bi2Mo2O9", "space_group": "P2_1/c", "share_of_atoms": 0.361, "formation_energy_eV_per_atom": -1.783, "structure_is_from": "the Materials Project"}, {"formula": "Fe2O3", "space_group": "R-3c", "share_of_atoms": 0.139, "formation_energy_eV_per_atom": -1.703, "structure_is_from": "the Materials Project"}], "energy_above_that_mixture_meV_per_atom": -4}, "measured": ["Measured on Bi3(FeO4)(MoO4)2 (phase not stated): density 7.16 g/cm³ (monoclinic, Fe and Mo ordered, powder X-ray diffraction)."], "structure": {"cell": {"a": 16.95, "b": 11.656, "c": 5.283, "beta": 107.41}, "sites": [["Bi", "4e", 0, 0.1537, 0.25], ["Bi", "8f", 0.1515, 0.3873, 0.4071], ["Fe", "4e", 0, 0.6198, 0.25], ["Mo", "8f", 0.1684, 0.1275, 0.924], ["O", "8f", 0.0497, 0.2953, 0.5277], ["O", "8f", 0.0876, 0.4583, 0.0056], ["O", "8f", 0.092, 0.0464, 0.6963], ["O", "8f", 0.1153, 0.2089, 0.1178], ["O", "8f", 0.2171, 0.2123, 0.74], ["O", "8f", 0.2464, 0.0415, 0.1423]], "relaxed_in": "r²SCAN+U (U = 2.5 eV on Fe and 2.7 eV on Mo)", "before_relaxation": {"source": "a calculated one from the Materials Project", "space_group": "C2/c", "cell": {"a": 17.137, "b": 11.834, "c": 5.348, "beta": 107.61}, "sites": [["Bi", "4e", 0, 0.1559, 0.25], ["Bi", "8f", 0.1519, 0.3876, 0.41], ["Fe", "4e", 0, 0.6181, 0.25], ["Mo", "8f", 0.1681, 0.1284, 0.9244], ["O", "8f", 0.0498, 0.2967, 0.5293], ["O", "8f", 0.0879, 0.4585, 0.0076], ["O", "8f", 0.0904, 0.0475, 0.6969], ["O", "8f", 0.1158, 0.2095, 0.1231], ["O", "8f", 0.2167, 0.2124, 0.737], ["O", "8f", 0.247, 0.0416, 0.1417]]}}, "notes_on_the_results": {"notes": ["The relaxed crystal is itself among the listed phases, one from the Materials Project, and the Materials Project or the COD lists a sample in its space group.", "Occupations of the d shells' natural orbitals, out of 1 for each spin, with U = 2.5 eV on Fe and 2.7 eV on Mo: Fe, majority 1.00, 0.99 × 4 and minority 0.23, 0.19, 0.17, 0.12, 0.11; Mo, 0.41, 0.40 × 2, 0.39, 0.38 in both spins.", "Whether the band gap is direct is left open, since the calculated cell is nearly 6 copies of a smaller one, whose bands it folds together.", "Its band edges weren't searched for again with spin–orbit coupling, so its gap with that may be too wide."]}, "run_times": {"relaxation_and_ground_state": ["The learned potential PET-OMat, first guess at the structure, which DFT may not use (36 atoms): 9 s on 4 vCPUs (Intel Xeon).", "r²SCAN+U single point, 18 runs (spin-polarised): from 9 s (36 atoms, 24 k-points, light settings) to 2.1 min (72 atoms, 48 k-points) on 16 vCPUs, summing to 9.1 min.", "r²SCAN+U single point (36 atoms, 24 k-points, light settings): 24 s on 4 vCPUs (AMD EPYC).", "r²SCAN+U relaxation (36 atoms, 24 k-points, spin-polarised, 8 steps): 30 s on 16 vCPUs (AMD EPYC).", "r²SCAN+U single point with band energies, 3 runs (72 atoms, 48 k-points, spin-polarised): from 2.7 min (bands at 36 k-points) to 3.1 min (bands at 37 k-points) on 16 vCPUs (AMD EPYC), summing to 8.9 min.", "r²SCAN+U+SOC single point with band energies (72 atoms, 8 k-points, bands at 16 k-points): 23 min on 32 vCPUs (Intel Xeon).", "Together these used 17 vCPU-hours."]}}